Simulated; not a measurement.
{"conductor": "MoSi2 (C11b)", "fault": "a fault with a vector of about [0 -0.5 0.33], which began as the Mo-rich antiphase boundary on (0 0 1), with the vector 1/3[0 0 1]", "series": ["Planar faults in MoSi2 (C11b)", "The transition-metal-rich antiphase boundary on (0 0 1), with the vector 1/3[0 0 1], in C11b conductors"], "method_of_the_energies": "Plane-wave PAW DFT in our DFT code, at 0 K, without vibrations or spin–orbit coupling. The periodic cell has 37 atoms, and two faults about 24 Å apart, which an inversion makes alike. r²SCAN relaxed its atoms (to 0.015 eV/Å, on a coarser mesh, and without the program's test for saddles) and its third vector. The energies are single points on a mesh of 578 k-points in the whole zone, in a single layer along the normal, with a Gaussian smearing of 0.15 eV extrapolated to none, and with the search for lower electronic states on. Those in PBEsol and RPBE are on r²SCAN's structures, scaled evenly to each method's own bulk volume. The plane waves fade out smoothly around 450 eV in r²SCAN, 450 eV in PBEsol and 450 eV in RPBE. The fault's energy is the excess over the perfect crystal, on the same k-points in the plane, so that much of their error cancels. This fault is off the crystal's composition, so its energy depends on the chemical potential of Si. It's given at that of elemental Si, the highest possible, at which the compound needn't be stable. It falls by 1.57 J/m² for each eV by which that potential is lower.", "method_of_the_resistance": "Landauer transmission at zero bias between two semi-infinite perfect crystals, from plane-wave PAW DFT in our DFT code, in r²SCAN, PBEsol and LAK (the meta-GGA of Lebeda, Aschebrock and Kümmel), all on one structure. The junction's potential comes from a slab of 57 atoms, with about 25 Å or more of each crystal, k-points that span 38 Å or more, a Gaussian smearing of 0.1 eV and no search for lower electronic states. The program then solved that slab again with Fermi–Dirac occupations at 300 K, on k-points that it chose for an error of 2% in the resistance (2116 inequivalent ones in r²SCAN, where the table of runs counts the first run's). Each crystal's potential comes from a bulk run of its own. The plane waves fade out smoothly around 450 eV in r²SCAN, 300 eV in PBEsol and 570 eV in LAK. The conductance per area, G, is averaged over the electrons' energies at 300 K, with the atoms at rest, and is summed over 1,188 inequivalent k-points in r²SCAN, which the program refined. With G₁ and G₂ the perfect crystals' ballistic conductances, the specific resistance is 1/G − (1/G₁ + 1/G₂)/2, a formula that takes the arriving electrons' directions to be randomised. 1 fΩ m² is 10⁻¹⁵ Ω m². The junction is one fault of the periodic cell, cut midway to the next on each side, and not relaxed again.", "structure_found_by": "The crystal above a plane was moved by the vector, which has a part along the normal, so that atomic layers are missing or doubled there. The plane's place was chosen to leave it Mo-rich. r²SCAN relaxed that from a shaken start, in its smallest repeat. So it's the sharp fault, with no search for a wider or rebuilt one.", "tests": "For four faults in Cu, Ru and NiAl, a cell about 1.5 times as long, on finer meshes, changed the energy by under 1% and the resistance by under 3%. On 15 ordered grain boundaries in 11 conductors, 25 Å of each crystal in the slab changed the resistance by at most 0.5%. As a second code, SIESTA with TBtrans repeated 21 of our smaller general boundaries and faults in PBEsol, on the same structures and by the same formula. Of those, 9 had guests, and all were drawn at random. Our DFT code's whole resistance differed from SIESTA's by a median 0.9%, and by at most 19%.", "lab_check": "We found no usable measurement of the resistance of a boundary or fault in such a compound. On elemental metals' clean boundaries this method missed its lab check, as in earlier studies, since real polycrystals resisted up to several times as much. These energies haven't been compared with measurements.", "geometry": {"r²SCAN_lattice_constants_A": [3.202, 3.202, 7.818], "further_slide_as_it_relaxed_A": 1.6, "Si_atoms_beyond_the_formula's_per_nm2": -9.8}, "doubts": ["Some of these results are doubtful; see the notes after them."], "energy_at_the_chemical_potential_of_elemental_Si_J_m2": {"r²SCAN": 1.989, "PBEsol": 2.372, "RPBE": 1.852}, "resistance": {"r²SCAN": {"specific_resistance_fOhm_m2": 20.4, "conductance_per_fOhm_m2": 0.03482, "perfect_crystal's_ballistic_conductance_per_fOhm_m2": 0.12, "percent_of_channels_reflected": 70.9, "program's_estimate_of_the_k_sum's_error_in_the_conductance_percent": 1.5}, "PBEsol": {"specific_resistance_fOhm_m2": 18.5, "conductance_per_fOhm_m2": 0.03897, "perfect_crystal's_ballistic_conductance_per_fOhm_m2": 0.139, "percent_of_channels_reflected": 72.0, "program's_estimate_of_the_k_sum's_error_in_the_conductance_percent": 1.5}, "LAK": {"specific_resistance_fOhm_m2": 23.9, "conductance_per_fOhm_m2": 0.02979, "perfect_crystal's_ballistic_conductance_per_fOhm_m2": 0.103, "percent_of_channels_reflected": 71.1, "program's_estimate_of_the_k_sum's_error_in_the_conductance_percent": 1.4}}, "its_range_across_methods_as_percent_of_their_mean": 25.8, "resistivity_that_one_such_fault_across_a_line_every_10_nm_would_add_uOhm_cm": {"r²SCAN": 204, "PBEsol": 185, "LAK": 239}, "copper_by_the_same_methods": {"of": "the mean of six asymmetric high-angle grain boundaries", "specific_resistance_fOhm_m2": {"r²SCAN": 0.185, "PBEsol": 0.184, "LAK": 0.19}, "this_one's_over_that": {"r²SCAN": 110, "PBEsol": 100, "LAK": 130}}, "the_fault": {"about": "In r²SCAN, against the perfect crystal with as many atoms, so that the excess volume and the changes in pairs include the change of composition. An atom is disturbed if its dozen or so nearest neighbours lie, as a root mean square, over 0.26 Å from their places on either side, where one of the wrong element counts as missing.", "repeat's_area_A2": 10.2, "excess_volume_A3_per_A2": 0.36, "disturbed_atoms_per_nm2": 39.0, "thickness_of_their_layer_A": 4.2, "change_in_pairs_within_2.92_A_per_nm2": {"Si–Si": -32.5, "Si–Mo": -6.5, "Mo–Mo": 0.0}, "shortest_distances_A": {"Si–Si": {"here": 2.48, "in_the_bulk": 2.58}, "Si–Mo": {"here": 2.43, "in_the_bulk": 2.6}, "Mo–Mo": {"here": 3.2, "in_the_bulk": 3.2}}, "roomiest_hole's_distance_to_its_atoms_A": {"here": 2.02, "in_the_bulk": 1.73}}, "structure": {"repeat_in_the_plane_A": [[3.2018, 0.0, 0.0], [0.0, 3.2018, 0.0]], "lower_crystal": {"fills_the_heights_below_A": -0.644, "vectors_A": [[0.0, 3.2018, 0.0], [-3.2018, 0.0, 0.0], [1.6009, -1.6009, 3.9091]], "atoms_A": [["Mo", 0.0, 0.0, 0.0], ["Si", 0.0, 0.0, 2.621], ["Si", 0.0, 0.0, 5.197]]}, "atoms_between_A": [["Mo", 0.0, 0.0, 0.0], ["Si", 1.601, 1.601, 1.287], ["Si", 0.0, 0.0, 2.622], ["Mo", 1.601, 1.601, 3.91], ["Si", 0.0, 0.0, 5.197], ["Si", 1.601, 1.601, 6.532], ["Mo", 0.0, 0.0, 7.82], ["Si", 1.601, 1.601, 9.118], ["Si", 0.001, 0.0, 10.423], ["Mo", 1.601, 1.601, 11.734], ["Si", 0.0, 0.0, 12.904], ["Mo", 0.004, 1.601, 14.731], ["Si", 1.604, 0.0, 15.914], ["Si", 0.003, 1.601, 17.298], ["Mo", 1.604, 0.0, 18.602], ["Si", 0.003, 1.601, 19.882], ["Si", 1.604, 0.0, 21.216], ["Mo", 0.003, 1.601, 22.516], ["Si", 1.604, 0.0, 23.803]], "upper_crystal": {"fills_the_heights_above_A": 24.471, "vectors_A": [[0.0, 3.2018, 0.0], [-3.2018, 0.0, 0.0], [1.6009, -1.6009, 3.9091]], "atoms_A": [["Mo", 4.806, 3.202, 18.607], ["Si", 4.806, 3.202, 21.229], ["Si", 4.806, 3.202, 23.804]]}}, "notes_on_the_results": {"doubts": ["Its two sides slid by a further 1.6 Å, so its vector is now about [0 -0.5 0.33] in the conventional cell's three vectors, and its values aren't those of the ideal antiphase boundary.", "In r²SCAN, PBEsol and LAK: a crystal has few channels. "]}, "run_times": ["r²SCAN relaxation of the bulk, in our DFT code (3 atoms): 53 s on 16 vCPUs (AMD EPYC).", "r²SCAN relaxation of the faulted cell, in our DFT code (37 atoms): 17 s on one H200.", "r²SCAN single points of the grains' perfect crystals, in our DFT code, 2 runs (3 atoms): 9 to 19 s each on one H200.", "r²SCAN single point of the bicrystal, in our DFT code (37 atoms): 57 s on one H200.", "PBEsol relaxation of the bulk, in our DFT code (3 atoms): 36 s on 16 vCPUs (AMD EPYC).", "PBEsol single point of the bicrystal, in our DFT code (37 atoms): 36 s on one H200.", "PBEsol single points of the grains' perfect crystals, in our DFT code (3 atoms): 19 s on one H200.", "RPBE relaxation of the bulk, in our DFT code (3 atoms): 35 s on 16 vCPUs (AMD EPYC).", "RPBE single point of the bicrystal, in our DFT code (37 atoms): 41 s on one H200.", "RPBE single points of the grains' perfect crystals, in our DFT code (3 atoms): 18 s on one H200.", "r²SCAN relaxation of the bulk, in our DFT code (2 atoms): 6 s on one H200.", "r²SCAN single point of elemental Si, in our DFT code (2 atoms): 7 s on one H100.", "PBEsol relaxation of the bulk, in our DFT code (2 atoms): 7 s on one H200.", "PBEsol single point of elemental Si, in our DFT code (2 atoms): 8 s on one H200.", "RPBE relaxation of the bulk, in our DFT code (2 atoms): 6 s on one H200.", "RPBE single point of elemental Si, in our DFT code (2 atoms): 7 s on one H200.", "r²SCAN transmission in our DFT code (57 atoms): 14,068 s on 32 vCPUs (AMD EPYC).", "PBEsol transmission in our DFT code (57 atoms): 6,615 s on 32 vCPUs (AMD EPYC).", "LAK transmission in our DFT code (57 atoms): 26,065 s on 32 vCPUs (AMD EPYC)."]}